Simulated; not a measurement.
{"formula": "BaSrAsBr", "space_group": "R3m", "property": "effective masses", "method": {"name": "r²SCAN+rVV10 without spin–orbit coupling or phonons, as the bare bands' conductivity masses, averaged over each edge's carriers at 300 K", "program": "The DFT code and BoltzTraP2 26.3.1", "known_error": "We have no test on bands as narrow as its holes', whose masses depend strongly on the functional, and whose real carriers often hop as small polarons, while in our tests the electrons' masses of 12 semiconductors were 8% off HSE06's."}, "notes": ["A carrier's mass is the harmonic mean over directions.", "The distance to the next band is the least at one k-point, among the states within 0.1 eV of the edge.", "Spin–orbit coupling splits a degenerate valence top, and can make the holes' density-of-states mass lighter.", "Coordinates of k are in the reciprocal axes of the conventional cell.", "The remaining notes are on the crystal's structure and ground state.", "The gap in r²SCAN+rVV10 is typically 20 to 30% too narrow, by our tests."], "structure": {"cell": {"a": 4.64, "c": 22.678}, "sites": [["Ba", "3a", 0, 0, 0], ["Sr", "3a", 0, 0, 0.4782], ["As", "3a", 0, 0, 0.7435], ["Br", "3a", 0, 0, 0.2346]], "relaxed_in": "r²SCAN+rVV10", "starting_structure": "a calculated one from the Alexandria database"}, "values": {"electron_mass_mₑ": 0.46, "electron_masses_by_direction_mₑ": {"in the ab plane": 0.46, "along c": 0.45}, "electron_density_of_states_mass_mₑ": 1.1, "effective_density_of_conduction_states_at_300_K_per_cm3": 2.9e+19, "conduction_bottom_at": "zone-boundary point k = (0, 0.5, 1)", "distance_to_the_next_conduction_band_eV": 1.86, "hole_mass_mₑ": 3.2, "hole_masses_by_direction_mₑ": {"in the ab plane": 2.6, "along c": 6.0}, "hole_density_of_states_mass_mₑ": 8.2, "effective_density_of_valence_states_at_300_K_per_cm3": 5.9e+20, "valence_top_at": "Γ", "distance_to_the_next_valence_band_eV": 0.0}, "ground_state": {"method": "r²SCAN+rVV10", "program": "dft", "energy_above_hull_meV_per_atom": 7, "magnetic_order": "none"}, "notes_on_the_results": {"notes": ["Two bands meet at the valence top, to within 5 meV."]}, "run_times": {"this_property": ["r²SCAN+rVV10 single point with band energies, 3 runs (4 atoms, 64 k-points): from 8 s (bands at 48 k-points) to 23 s (bands at 168 k-points) on 4 vCPUs, summing to 46 s.", "r²SCAN+rVV10 single point with band energies, 3 runs (4 atoms, 64 k-points): from 6 s to 16 s (both of those: bands at 320 k-points) on 16 vCPUs, summing to 30 s.", "BoltzTraP2, band interpolation and Boltzmann transport (4 atoms, 3 bands, 719 irreducible k-points): 30 s on 4 vCPUs (Intel Xeon).", "Together these used 13 vCPU-minutes."]}}